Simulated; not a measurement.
{"formula": "Cs2NaCeCl6", "space_group": "Fm-3m", "property": "Bader charges", "method": {"name": "r²SCAN+U (U = 1 eV on Ce), with Bader's analysis of the density", "program": "our DFT code", "known_error": "In our tests on over 100 crystals, our DFT code's and VASP's mean charges of an element differed by 0.01 e in the median, and by about 0.3 e at most, in perchlorates, where our DFT code's match a calculation with all the electrons."}, "notes": ["A Bader charge is not an oxidation state: in a salt it's usually smaller, and in an alloy it also counts how the atoms share the space.", "Our own script averages the atoms' charges, and gives any maximum of the density on a bond between two like atoms of a non-metal or metalloid to those atoms.", "The remaining notes are on the crystal's structure and ground state.", "In our tests on UO₂, CeO₂ and CeF₃, the gap in r²SCAN+U was about 1 to 3 eV too narrow (against the measured gaps in Chen and Kaltsoyannis, J. Phys. Chem. C 126, 11426, 2022; Lukens et al., Chemical Science, 2023; and Itoh et al., Journal of Luminescence, 2009).", "r²SCAN+U can choose the wrong magnetic order, or give one to a crystal that really has none."], "caution": "The crystal's structure or ground state is in some doubt; see the notes after the results.", "values": {"mean_charges_e": {"Cs": 0.9, "Na": 0.88, "Ce": 2.07, "Cl": -0.79}, "mean_basin_volumes_Å3": {"Cs": 41.2, "Na": 8.8, "Ce": 19.5, "Cl": 36.1}}, "structure": {"cell": {"a": 10.963}, "sites": [["Cs", "8c", 0.25, 0.25, 0.25], ["Na", "4a", 0, 0, 0], ["Ce", "4b", 0.5, 0.5, 0.5], ["Cl", "24e", 0.2497, 0, 0]], "relaxed_in": "r²SCAN+U (U = 1 eV on Ce)", "starting_structure": "a calculated one from the Materials Project"}, "ground_state": {"method": "r²SCAN+U", "program": "our DFT code", "energy_above_hull_meV_per_atom": 0, "magnetic_order": "ferromagnetic", "kind_of_order_is_decided_in_this_method": false}, "notes_on_the_results": {"notes": ["The remaining notes are on the crystal's structure and ground state.", "The magnetic order is undecided, since the lowest states are too close to rank with confidence. The spins lie 7.8 Å or more apart and hardly couple, so they would be paramagnetic at all but the lowest temperatures."]}, "run_times": {"this_property": ["Our DFT code, r²SCAN+U single point with Bader charges (10 atoms, 128 k-points, spin-polarised): 27 s on 4 vCPUs (AMD EPYC)."]}}